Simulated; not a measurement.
{"material": "amorphous SiO₂/largely crystalline HfO₂ with an oxide layer of 75% Ti and 25% Hg", "family": "dipole layers between amorphous silica and largely crystalline hafnia", "design": {"dopant": "Ti", "codopant": "Hg", "share": 25}, "added_cations_1e14_per_cm2": {"Hg": 1.81, "Ti": 5.44}, "method": "Learned potentials made this structure. NEP89 quenched the two films, and PET-MAD relaxed them, and then, with every mass set to 25 u, melted the middle of the stack at 5000 K, held it at 3200 K for 4.5 ps, cooled it to 1400 K in 9 ps and then to 100 K, and relaxed it. r²SCAN at 500 eV (PAW, Γ point, dipole correction) then relaxed it for up to 12 steps, towards 0.12 eV/Å. Atoms tagged 0 stayed where the potentials put them, and those tagged 2 moved as one body. The undoped stacks' and crystalline oxides' values were calculated beforehand in the DFT code, with the same PAW files. A threshold shift is the vacuum step of a blank, which is the same stack with a layer of HfO₂, less this stack's.", "check_against_measurements": "This method missed its check: for six elements, differences between mean shifts were 0.32 V off, where 0.25 was allowed and predicting no change gives 0.44. That supports a large change's direction, and not its size. The other quantities are unchecked. No measured shift was compared for Hg. Measured with Ti alone, in other stacks: about +0.25 V for 1 nm of its oxide (Maeng et al., Applied Physics Letters 96, 082905, 2010).", "limits": "There is no silicon channel, gate metal or fixed charge, and the layer was put at the interface by hand. The potentials have no explicit long-range electrostatics. PET-MAD's energies favour large dipoles more than r²SCAN's do, so it probably exaggerates differences between layers. The slab's free faces can set its gap. The melt's height is fixed by an assumed volume for each oxide, which the added thickness mostly repeats.", "note": "This is one small glass. Its step scatters from glass to glass by 0.6 to 1.2 V, depending on the layer, so only the mean of many is a prediction. A state's shares are as the DFT code divides it among the atoms, and another division would give other shares.", "zero_of_the_shifts": "The blank only adds HfO₂ to HfO₂, which should shift nothing, yet its vacuum step lies 0.26 ± 0.05 V from that of the stack with no layer, for an unknown cause. So the zero of these shifts is unsure by about that much, and those from the blank were mostly more negative than the measured ones.", "threshold_shift_of_all_cells_V": {"mean": -0.39, "standard_error": 0.068, "cells": 112, "mean_from_the_stack_with_no_layer": -0.12}, "r2SCAN": {"vacuum_step_hafnia_less_silica_eV": -1.57, "slab_gap_eV": 3.433, "highest_filled_state_shares": {"O": 0.89, "Si": 0.01, "Hf": 0.01, "Ti": 0.03, "Hg": 0.07}, "lowest_empty_state_shares": {"O": 0.22, "Si": 0.0, "Hf": 0.06, "Ti": 0.71, "Hg": 0.0}, "threshold_shift_V": -0.221, "largest_force_left_eV_per_angstrom": 0.091, "dopants": {"Hg": {"effective_coordination_number": 2.21, "oxygen_bond_angstrom": 2.043, "share_of_its_oxygens_on_Si": 0.2, "share_of_its_oxygens_on_Hf": 0.4}, "Ti": {"effective_coordination_number": 4.09, "oxygen_bond_angstrom": 1.851, "share_of_its_oxygens_on_Si": 0.23, "share_of_its_oxygens_on_Hf": 0.59}}, "Si_O_Si_bridges": 44, "oxygens_on_one_Si": 8, "O_O_bonds": 0}, "structure_from_the_learned_potentials": {"cell_angstrom": [10.5, 10.5, 29.0], "elements": "O O Si O Si O Si O O O O Si O Si O O Si O O O O O O Si O O O O Si O O O Si Si Si O O Si O O Si O Si O O Si Si O O Si O Si Si O Si Si O O O O O O O O O O O Si O O Si Si Hf O O Hf O Hf Hf O O O O O O Hf O Hf O O O O O Hf Hf O Hf Hf O O Hf Hf O O Hf Hf Hf O O Hf O Hf O O O O O O Hf Hf O O O Hf O Hf O O O O O O O O O O O O Hf O O O Hf Hf O O O Ti Ti O O O O O Ti O O Ti Hg O Ti O O Ti O Hg", "tags": "1110001100010010101011111100111101111010010011000101000010111001101101012222221122122222112122221221112112112121112222121212112111211111211211211111111111111111111111", "positions_angstrom": [[6.545, 2.301, 10.234], [3.402, 5.89, 10.05], [0.716, 6.487, 11.349], [10.055, 2.446, 9.078], [4.059, 4.326, 6.128], [10.076, 6.903, 7.919], [3.616, 6.594, 11.529], [8.077, 1.793, 12.609], [9.13, 8.247, 6.041], [6.52, 6.773, 7.882], [8.006, 0.011, 5.973], [4.643, 9.104, 10.572], [5.602, 4.932, 6.062], [1.937, 6.441, 5.82], [1.118, 7.176, 9.873], [5.473, 0.71, 6.71], [6.453, 5.414, 12.047], [7.048, 4.171, 8.114], [7.432, 6.657, 12.32], [9.766, 10.467, 7.826], [9.084, 0.586, 10.44], [5.413, 7.974, 9.746], [3.462, 9.732, 9.654], [3.034, 0.779, 9.527], [4.723, 3.788, 9.577], [9.978, 7.465, 11.795], [3.003, 5.303, 5.282], [2.064, 6.485, 7.445], [9.448, 1.231, 11.924], [10.388, 5.677, 14.243], [1.966, 3.65, 9.687], [4.864, 5.79, 12.214], [3.913, 1.186, 6.554], [8.384, 7.802, 11.658], [6.325, 3.78, 9.548], [5.678, 10.281, 11.02], [2.134, 6.598, 12.205], [9.46, 9.825, 6.336], [6.818, 4.955, 10.533], [7.665, 1.368, 8.167], [1.809, 9.397, 6.077], [7.99, 7.921, 10.048], [6.841, 5.403, 7.059], [6.835, 9.361, 8.086], [8.135, 9.099, 12.595], [0.824, 2.535, 10.099], [6.793, 7.977, 8.941], [0.389, 10.054, 5.552], [3.007, 0.001, 5.845], [5.474, 1.407, 11.106], [3.948, 2.685, 5.835], [3.327, 4.491, 9.217], [1.074, 7.456, 8.28], [0.328, 6.162, 5.515], [9.141, 1.09, 8.842], [9.542, 6.713, 6.393], [2.183, 8.367, 14.836], [3.537, 4.511, 7.608], [3.959, 1.592, 10.573], [5.548, 1.905, 12.632], [0.309, 4.957, 11.672], [3.166, 1.264, 8.0], [1.465, 8.93, 7.64], [1.69, 3.352, 14.782], [3.962, 8.193, 11.706], [2.218, 7.992, 5.315], [10.055, 0.305, 13.141], [6.85, 2.612, 13.326], [8.254, 5.712, 6.279], [1.527, 1.065, 9.982], [6.946, 0.243, 7.216], [2.228, 2.534, 16.102], [9.823, 8.898, 23.281], [2.819, 2.4, 21.712], [8.068, 4.804, 23.708], [8.072, 0.99, 22.193], [9.817, 2.403, 21.709], [4.57, 0.99, 22.196], [4.739, 5.398, 17.97], [7.941, 1.256, 19.9], [2.82, 7.648, 21.696], [1.071, 10.042, 23.713], [8.244, 0.025, 15.999], [8.074, 10.047, 23.714], [9.821, 5.121, 21.893], [6.322, 8.899, 23.285], [6.32, 10.375, 21.904], [1.073, 6.236, 22.176], [4.462, 9.82, 16.648], [1.138, 3.786, 19.857], [4.568, 10.046, 23.718], [1.129, 9.089, 19.875], [9.826, 7.649, 21.693], [2.822, 3.654, 23.294], [6.32, 3.657, 23.289], [8.069, 2.361, 23.665], [2.804, 2.544, 19.556], [9.819, 3.655, 23.291], [9.822, 10.375, 21.897], [8.145, 9.072, 19.827], [8.221, 10.474, 18.238], [8.142, 5.253, 18.287], [4.572, 2.359, 23.669], [2.151, 8.704, 17.687], [6.367, 7.938, 19.65], [1.071, 0.989, 22.191], [9.816, 2.699, 19.598], [6.487, 4.021, 17.921], [1.071, 7.6, 23.651], [9.892, 7.978, 19.601], [1.071, 4.798, 23.709], [1.002, 5.2, 18.343], [6.638, 2.449, 14.933], [4.697, 6.584, 20.016], [6.321, 5.122, 21.888], [8.074, 7.606, 23.647], [6.316, 2.401, 21.709], [2.823, 5.119, 21.895], [2.775, 7.824, 19.584], [8.072, 6.239, 22.174], [9.417, 8.152, 15.097], [4.572, 4.803, 23.71], [8.067, 3.794, 19.851], [2.821, 8.897, 23.284], [1.036, 6.511, 20.027], [5.702, 8.302, 16.448], [1.067, 2.356, 23.666], [4.244, 6.974, 16.351], [9.826, 6.594, 18.115], [9.867, 9.329, 18.001], [6.323, 7.652, 21.695], [6.003, 1.49, 17.845], [4.714, 4.419, 16.241], [1.009, 1.257, 19.976], [9.787, 1.343, 18.082], [8.336, 5.61, 16.254], [4.574, 7.605, 23.647], [6.501, 9.345, 18.028], [6.293, 2.685, 19.568], [2.821, 10.373, 21.9], [7.985, 6.521, 19.989], [4.673, 1.334, 20.088], [4.571, 6.238, 22.174], [1.034, 0.044, 18.242], [6.832, 4.196, 13.026], [2.145, 3.427, 17.536], [2.856, 6.185, 18.294], [8.23, 9.324, 14.465], [4.654, 0.086, 18.271], [1.296, 1.173, 16.353], [4.396, 3.804, 19.308], [0.119, 2.407, 11.614], [9.544, 3.212, 14.134], [1.122, 6.175, 16.43], [5.455, 2.809, 16.3], [3.816, 2.063, 15.968], [2.964, 0.853, 18.369], [9.797, 6.455, 15.746], [1.024, 9.601, 13.826], [6.675, 8.518, 14.809], [0.388, 4.114, 13.52], [9.807, 4.056, 18.034], [4.463, 9.073, 19.44], [2.442, 7.493, 16.333], [6.349, 6.759, 17.913], [9.566, 1.746, 15.594]]}, "structure_after_r2SCAN": {"cell_angstrom": [10.5, 10.5, 29.0], "elements": "O O Si O Si O Si O O O O Si O Si O O Si O O O O O O Si O O O O Si O O O Si Si Si O O Si O O Si O Si O O Si Si O O Si O Si Si O Si Si O O O O O O O O O O O Si O O Si Si Hf O O Hf O Hf Hf O O O O O O Hf O Hf O O O O O Hf Hf O Hf Hf O O Hf Hf O O Hf Hf Hf O O Hf O Hf O O O O O O Hf Hf O O O Hf O Hf O O O O O O O O O O O O Hf O O O Hf Hf O O O Ti Ti O O O O O Ti O O Ti Hg O Ti O O Ti O Hg", "tags": "1110001100010010101011111100111101111010010011000101000010111001101101012222221122122222112122221221112112112121112222121212112111211111211211211111111111111111111111", "positions_angstrom": [[6.527, 2.324, 10.202], [3.381, 5.916, 10.009], [0.702, 6.532, 11.274], [10.055, 2.446, 9.078], [4.059, 4.326, 6.128], [10.076, 6.903, 7.919], [3.58, 6.612, 11.493], [8.003, 1.854, 12.442], [9.13, 8.247, 6.041], [6.52, 6.773, 7.882], [8.006, 0.011, 5.973], [4.641, 9.128, 10.596], [5.602, 4.932, 6.062], [1.937, 6.441, 5.82], [1.159, 7.271, 9.867], [5.473, 0.71, 6.71], [6.456, 5.542, 11.968], [7.048, 4.171, 8.114], [7.421, 6.794, 12.234], [9.766, 10.467, 7.826], [9.105, 0.589, 10.417], [5.474, 7.993, 9.836], [3.505, 9.741, 9.614], [3.032, 0.774, 9.516], [4.717, 3.815, 9.595], [9.991, 7.509, 11.74], [3.003, 5.303, 5.282], [2.064, 6.485, 7.445], [9.41, 1.305, 11.862], [10.384, 5.803, 13.874], [1.983, 3.636, 9.656], [4.864, 5.868, 12.167], [3.913, 1.186, 6.554], [8.417, 7.881, 11.535], [6.316, 3.812, 9.539], [5.633, 10.329, 11.082], [2.101, 6.513, 12.171], [9.46, 9.825, 6.336], [6.807, 5.031, 10.471], [7.665, 1.368, 8.167], [1.809, 9.397, 6.077], [8.072, 7.897, 9.927], [6.841, 5.403, 7.059], [6.835, 9.361, 8.086], [8.194, 9.27, 12.3], [0.839, 2.535, 10.06], [6.793, 7.977, 8.941], [0.389, 10.054, 5.552], [3.007, 0.001, 5.845], [5.443, 1.459, 11.091], [3.948, 2.685, 5.835], [3.327, 4.502, 9.209], [1.074, 7.456, 8.28], [0.328, 6.162, 5.515], [9.141, 1.09, 8.842], [9.542, 6.713, 6.393], [2.373, 8.599, 14.372], [3.537, 4.511, 7.608], [3.928, 1.616, 10.558], [5.5, 2.064, 12.582], [0.248, 4.988, 11.391], [3.166, 1.264, 8.0], [1.465, 8.93, 7.64], [1.682, 3.482, 14.364], [3.862, 8.22, 11.669], [2.218, 7.992, 5.315], [9.947, 0.438, 13.146], [6.859, 2.746, 13.183], [8.254, 5.712, 6.279], [1.52, 1.049, 9.977], [6.946, 0.243, 7.216], [2.259, 2.689, 15.676], [9.853, 9.189, 22.796], [2.849, 2.692, 21.227], [8.098, 5.096, 23.222], [8.102, 1.282, 21.707], [9.847, 2.694, 21.224], [4.6, 1.282, 21.71], [4.789, 5.696, 17.498], [8.001, 1.545, 19.428], [2.85, 7.94, 21.21], [1.101, 10.334, 23.228], [8.212, 0.225, 15.666], [8.104, 10.338, 23.228], [9.851, 5.412, 21.408], [6.352, 9.191, 22.8], [6.35, 10.667, 21.418], [1.103, 6.528, 21.69], [4.495, 10.11, 16.183], [1.165, 4.064, 19.398], [4.598, 10.337, 23.233], [1.185, 9.347, 19.409], [9.856, 7.94, 21.208], [2.852, 3.945, 22.808], [6.35, 3.948, 22.804], [8.099, 2.652, 23.179], [2.824, 2.804, 19.079], [9.849, 3.946, 22.806], [9.852, 10.666, 21.412], [8.179, 9.33, 19.352], [8.232, 10.724, 17.771], [8.165, 5.54, 17.83], [4.602, 2.65, 23.184], [2.17, 8.928, 17.2], [6.397, 8.218, 19.179], [1.101, 1.281, 21.706], [9.845, 2.987, 19.136], [6.499, 4.32, 17.49], [1.101, 7.892, 23.166], [9.935, 8.251, 19.12], [1.101, 5.09, 23.224], [1.041, 5.463, 17.877], [6.746, 2.595, 14.79], [4.744, 6.844, 19.532], [6.351, 5.413, 21.402], [8.104, 7.898, 23.161], [6.346, 2.693, 21.223], [2.853, 5.41, 21.41], [2.804, 8.086, 19.1], [8.102, 6.531, 21.688], [9.537, 8.403, 14.774], [4.602, 5.094, 23.224], [8.105, 4.08, 19.386], [2.851, 9.189, 22.798], [1.053, 6.78, 19.542], [5.75, 8.607, 15.993], [1.097, 2.647, 23.181], [4.317, 7.24, 15.935], [9.865, 6.863, 17.614], [9.91, 9.617, 17.562], [6.353, 7.943, 21.209], [6.034, 1.766, 17.432], [4.694, 4.676, 15.81], [0.988, 1.526, 19.468], [9.791, 1.661, 17.54], [8.329, 5.85, 15.805], [4.604, 7.897, 23.161], [6.485, 9.649, 17.619], [6.318, 2.97, 19.118], [2.851, 10.665, 21.414], [8.027, 6.801, 19.518], [4.712, 1.617, 19.629], [4.601, 6.529, 21.689], [1.092, 0.279, 17.744], [6.858, 4.327, 12.933], [2.124, 3.602, 17.083], [2.886, 6.42, 17.836], [8.336, 9.604, 14.16], [4.694, 0.344, 17.812], [1.382, 1.305, 15.911], [4.405, 4.057, 18.808], [0.129, 2.442, 11.578], [9.427, 3.372, 13.812], [1.181, 6.395, 15.956], [5.442, 3.065, 15.97], [3.851, 2.276, 15.555], [2.995, 1.083, 17.957], [9.821, 6.672, 15.338], [1.063, 9.855, 13.634], [6.767, 8.734, 14.402], [0.342, 4.206, 13.192], [9.836, 4.332, 17.563], [4.47, 9.327, 18.98], [2.511, 7.696, 15.868], [6.416, 7.058, 17.44], [9.523, 2.376, 15.55]]}, "run_times": ["melt and quench of 2 cells with the learned potential PET-MAD, 64 runs (166 atoms): 3,304 to 5,383 s each on 4 vCPUs (AMD EPYC, Intel Xeon).", "r²SCAN relaxation, 123 runs (166 atoms): 114 to 1,283 s each on 16 vCPUs (AMD EPYC, Intel Xeon).", "HSE06 single point, 4 runs (166 atoms): 434 to 530 s each on 16 vCPUs (AMD EPYC)."]}